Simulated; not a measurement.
{"formula": "SnF4", "space_group": "I4/mmm", "property": "relaxed structure and ground state", "method": {"name": "PBE+D3", "program": "dft", "in_general": "The crystal is relaxed with density functional theory in a plane-wave PAW code, using PBE+D3, with spin. That is PBE, a GGA functional, with the D3(BJ) correction for dispersion forces. DFT starts from a learned potential's guess (PET-MAD or PET-OMat) where that lies near the starting structure, and from the starting structure too where the guess goes far. A few collinear magnetic orders are tried wherever a moment survives, and the relaxation keeps the starting symmetry unless such an order lowers it. All this is at 0 K, for perfectly ordered crystals, without zero-point energy, spin–orbit coupling or a Hubbard U."}, "values": {"volume_Å3_per_atom": 13.99, "density_g_per_cm3": 4.62, "formation_energy_eV_per_atom": -2.38, "band_gap_eV": 3.22, "least_direct_gap_eV": 3.45, "magnetic_order": "none"}, "structure": {"cell": {"a": 4.139, "c": 8.168}, "sites": [["Sn", "2a", 0, 0, 0], ["F", "4c", 0, 0.5, 0], ["F", "4e", 0, 0, 0.2328]], "relaxed_in": "PBE+D3", "starting_structure": "a measured one from the Crystallography Open Database", "before_relaxation": {"space_group": "I4/mmm", "cell": {"a": 4.05, "c": 7.93}, "sites": [["Sn", "2a", 0, 0, 0], ["F", "4c", 0, 0.5, 0], ["F", "4e", 0, 0, 0.237]]}}, "measured": ["Measured at an unlisted temperature: a = 4.050 Å and c = 7.930 Å (Naturwissenschaften 49, 254, 1962; COD 1528582). The relaxed volume is 7.6% larger. In the measured cell, the relaxed fractional coordinates put every atom within 0.04 Å of its measured place."], "notes_on_the_results": {"notes": ["Relaxed SnF₄: space group I4/mmm, 5 atoms in the primitive cell, 13.99 Å³ per atom, 4.62 g/cm³", "Neighbours: Sn has 6 F (2 at 1.90 and 4 at 2.07 Å) [SnF₆ octahedron]. F1 has 2 Sn at 2.07 Å (180° apart). F2 has 1 Sn at 1.90 Å.", "The strongest bonds, judged by their lengths, form layers, and the shortest contact between those is F–F at 2.94 Å.", "Formation energy: −2.380 eV per atom, from white Sn (space group I4_1/amd; PBE+D3 puts this form 49 meV per atom lower than grey Sn) and F₂ molecules.", "Magnetism: no moments survive from a start with parallel spins.", "Band gap (PBE+D3): 3.22 eV, indirect, from the zone-boundary point k = (0.5, 0.5, 0) to Γ. The least direct gap is 3.45 eV, at Γ. Here k is in the reciprocal axes of the conventional cell."]}, "run_times": {"this_calculation": ["PBE+D3 single point (5 atoms, 128 k-points, spin-polarised): 4 s on 4 vCPUs (AMD EPYC).", "PBE+D3 relaxation, 2 runs (5 atoms): 5 s (600 k-points, 2 steps) and 12 s (128 k-points, 9 steps) on 4 vCPUs.", "PBE+D3 single point with band energies, 2 runs (5 atoms, 128 k-points): 3 s (bands at 7 k-points) and 4 s (bands at 90 k-points) on 4 vCPUs (AMD EPYC).", "s-dftd3, D3 dispersion energies at several volumes (5 atoms): 1 s on 4 vCPUs (AMD EPYC).", "Together these used 1.9 vCPU-minutes."]}}